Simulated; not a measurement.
{"formula": "La2FeCrO6", "space_group": "P2_1/c", "property": "refractive index and optical absorption", "method": {"name": "r²SCAN+U by independent particles, moved to HSE06's gap, without excitons, local fields, phonons or spin–orbit coupling", "program": "dft", "known_error": "We have no test on magnets, and in our tests on 54 other crystals with direct gaps over 1.2 eV, it missed the refractive index measured below the gap by 3% on average."}, "notes": ["In a magnet one shift for all transitions is crude, and those within an ion's own shell, which colour many such crystals, are missing. r²SCAN+U misplaces the f levels of La, so the transitions from or to them are unreliable.", "The onsets share the error of HSE06's gap. In our tests on 44 magnetic insulators of 3d metals, HSE06 missed the measured gap, mostly an edge of absorption, by 0.7 eV on average, and was usually too wide.", "Coordinates of k are in the reciprocal axes of the conventional cell.", "The remaining notes are on the crystal's structure and ground state.", "In our tests on oxides, the gap in r²SCAN with a U missed measured ones by 0.5 eV on average, and was about as often too wide as too narrow.", "r²SCAN+U can choose the wrong magnetic order, or give one to a crystal that really has none."], "structure": {"cell": {"a": 5.539, "b": 5.546, "c": 9.59, "beta": 125.31}, "sites": [["La", "4e", 0.2438, 0.0298, 0.7501], ["Fe", "2a", 0, 0, 0], ["Cr", "2d", 0.5, 0, 0.5], ["O", "4e", 0.1805, 0.2153, 0.4605], ["O", "4e", 0.2454, 0.7194, 0.4605], ["O", "4e", 0.3262, 0.0137, 0.2522]], "relaxed_in": "r²SCAN+U (U = 2.5 eV on Fe and 1 eV on Cr)", "starting_structure": "a calculated one from the Materials Project"}, "values": {"refractive_index_at_long_wavelengths": 2.22, "electronic_permittivity": 4.95, "refractive_index_at_589_nm": 2.31, "refractive_index_at_589_nm_by_polarisation": {"perpendicular to the ab plane": 2.3, "along b": 2.3, "along a": 2.32}, "birefringence_at_long_wavelengths": 0.023, "birefringence_at_589_nm": 0.026, "abbe_number": 18, "onset_of_direct_absorption_at_1_per_μm_eV": 3.32, "onset_above_band_gap_eV": 0.13, "onset_of_direct_absorption_at_10_per_μm_eV": 3.44, "direct_absorption_at_589_nm_per_μm": 0, "efficiency_of_an_ideal_solar_cell_0.5_μm_thick_by_direct_absorption_percent": 2.2}, "ground_state": {"method": "r²SCAN+U", "program": "dft", "energy_above_hull_meV_per_atom": 9, "magnetic_order": "ferrimagnetic"}, "notes_on_the_results": {"notes": ["Every transition is moved up by 1.18 eV, which makes the least direct gap 3.19 eV, as in HSE06. That is also its band gap.", "The transition across r²SCAN+U's least direct gap, at the zone-boundary point k = (0.5, 0.5, −0.5), is forbidden or nearly so: its Kane energy 2|p|²/m is under 0.01 eV. The first transition at that point whose mean Kane energy is 1 eV or more lies 1.67 eV higher.", "The polarisations' onsets lie close together: their spread, from where one reaches 1 per μm to where all do, is 0.04 eV.", "Up to 10 eV, the mean ε₂, smoothed by 0.1 eV, has peaks of 2.7 at 3.6 eV, 3.1 at 5.8 eV and 7.0 at 7.3 eV.", "Sunlight (AM1.5G) offers 1.1 mA/cm² above the band gap of 3.19 eV, of which a film 500 nm thick on a mirror, with no reflection at its front, absorbs 0.8. With only the radiative loss of a perfect absorber with that gap, a film's efficiency would be 2.2%."]}, "run_times": {"this_property": ["HSE06 single point with band energies (20 atoms, 36 k-points, bands at 8 k-points, spin-polarised): 87 s on 16 vCPUs (AMD EPYC).", "r²SCAN+U single point with independent-particle optics (20 atoms, 200 k-points, 100-point k-mesh for the optics, 213 bands, k·p interpolation between the k-points, spin-polarised): 90 s on 16 vCPUs (AMD EPYC).", "r²SCAN+U single point with independent-particle optics (20 atoms, 200 k-points, 1 k-point for the optics, 96 empty bands, spin-polarised): 64 s on 16 vCPUs (AMD EPYC).", "Together these used 64 vCPU-minutes."]}}